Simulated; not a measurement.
{"formula": "K2TiHF7", "space_group": "P2_1/m", "property": "Bader charges", "method": {"name": "r²SCAN, with Bader's analysis of the density", "program": "our DFT code", "known_error": "In our tests on over 100 crystals, our DFT code's and VASP's mean charges of an element differed by 0.01 e in the median, and by about 0.3 e at most, in perchlorates, where our DFT code's match a calculation with all the electrons."}, "notes": ["Sites are numbered by element in the order of the structure's list, and are given only where an element's atoms differ by 0.05 e or more.", "A Bader charge is not an oxidation state: in a salt it's usually smaller, and in an alloy it also counts how the atoms share the space.", "Our own script averages the atoms' charges, and gives any maximum of the density on a bond between two like atoms of a non-metal or metalloid to those atoms.", "The remaining notes are on the crystal's structure and ground state.", "The gap of a halide in r²SCAN is typically 25 to 35% too narrow, by our tests."], "values": {"mean_charges_e": {"K": 0.92, "Ti": 2.54, "H": 0.75, "F": -0.73}, "charges_of_unlike_sites_e": {"F1": -0.72, "F2": -0.73, "F3": -0.78, "F4": -0.71, "F5": -0.73}, "mean_basin_volumes_Å3": {"K": 19.0, "Ti": 6.4, "H": 1.0, "F": 16.1}}, "structure": {"cell": {"a": 6.247, "b": 5.897, "c": 8.795, "beta": 99.77}, "sites": [["K", "2e", 0.1785, 0.25, 0.166], ["K", "2e", 0.7658, 0.25, 0.5098], ["Ti", "2e", 0.3046, 0.25, 0.7137], ["H", "2e", 0.656, 0.25, 0.957], ["F", "2e", 0.2138, 0.25, 0.4993], ["F", "2e", 0.4091, 0.25, 0.93], ["F", "2e", 0.8097, 0.25, 0.9565], ["F", "4f", 0.0989, 0.027, 0.727], ["F", "4f", 0.4908, 0.5267, 0.312]], "relaxed_in": "r²SCAN", "starting_structure": "a calculated one from the Materials Project"}, "ground_state": {"method": "r²SCAN", "program": "our DFT code", "energy_above_hull_meV_per_atom": 0, "magnetic_order": "none"}, "run_times": {"this_property": ["Our DFT code, r²SCAN single point with Bader charges (22 atoms, 120 k-points): 11 s on 16 vCPUs (AMD EPYC)."]}}